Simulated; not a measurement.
{"formula": "HfCl4", "space_group": "P2/c", "property": "relaxed structure and formation energy", "method": {"name": "r²SCAN+rVV10", "program": "dft", "known_error": "On crystals of molecules or chains in our tests, it missed measured formation enthalpies by 0.07 eV per atom and volumes by 3% on average. Its competing phases and elements may have used any of our builds. Put on one zero, their energies agreed within 0.13 meV per atom in nine of ten, but about one magnetic run in fifty ended in another state."}, "notes": ["A learned potential took the relaxation's first steps, and DFT finished it. No distortion of lower symmetry was looked for, except any that an order of spins or orbitals brings, so the crystal may be unstable against one.", "The values with spin–orbit coupling rest on a further run, with no atom moved. All the others leave it out.", "The hull is built from a list of measured and predicted phases of these elements, in the same method. Most of those were relaxed by a learned potential and then loosely by DFT, which in a few left the potential's cell as it was.", "In our tests the cohesive energies of 22 transition metals missed by 0.4 eV per atom on average, and a compound carries its elements' errors in proportion.", "A label such as Cl1 counts that element's sites, in the structure's order.", "The formation energy is relative to hcp Hf and Cl₂ molecules.", "The gap of a halide in r²SCAN+rVV10 is typically 25 to 35% too narrow, by our tests."], "caution": "Some of these results are doubtful; see the notes after them.", "values": {"formation_energy_eV_per_atom": -2.168, "energy_above_hull_meV_per_atom": 0, "cohesive_energy_eV_per_atom": 4.56, "band_gap_eV": 4.31, "gap_is_direct": false, "least_direct_gap_eV": 4.35, "density_g_per_cm3": 3.97, "volume_Å3_per_atom": 26.82, "magnetic_order": "none", "formation_energy_with_spin_orbit_eV_per_atom": -2.166, "band_gap_with_spin_orbit_eV": 4.28, "least_direct_gap_with_spin_orbit_eV": 4.32, "dimensions_of_bonding": 1, "is_polar": false, "nearest_neighbours_Å": {"Hf–Cl": 2.31}, "neighbours": {"Hf": "6 Cl (2 at 2.31, 2 at 2.48 and 2 at 2.64 Å) [HfCl₆ octahedron, uneven bonds, angles 80 to 101°]", "Cl1": "2 Hf at 2.48 and 2.64 Å (100° apart)", "Cl2": "1 Hf at 2.31 Å"}, "shortest_distances_of_other_pairs_Å": {"Hf–Hf": 3.91}, "lowest_mixture_of_other_formulas": [{"formula": "HfCl3", "space_group": "P6_3/mcm", "share_of_atoms": 0.8, "formation_energy_eV_per_atom": -2.024, "structure_is_by_analogy": true}, {"formula": "Cl2", "space_group": "Cmce", "share_of_atoms": 0.2, "formation_energy_eV_per_atom": -0.207, "structure_is_from": "the Materials Project"}], "energy_above_that_mixture_meV_per_atom": -508}, "measured": ["Measured at an unlisted temperature: a = 6.327 Å, b = 7.377 Å, c = 6.200 Å and β = 109.05° (Zeitschrift für Kristallographie 210, 687, 1995; COD 8104039). The relaxed volume is 1.9% smaller. In the measured cell, the relaxed fractional coordinates put every atom within 0.05 Å of its measured place.", "The measured melting point is 705 K, under its own vapour pressure (quoted by Wikipedia).", "The measured heat capacity is 24.1 J/(K·mol of atoms), at 298.15 K (quoted by the CRC Handbook of Chemistry and Physics, 2000).", "The measured standard entropy is 38.16 J/(K·mol of atoms), at 298.15 K (quoted by the CRC Handbook of Chemistry and Physics, 2000).", "Measured: cohesive energy 4.33 eV per atom (heats of formation).", "Measured: density 3.9 g/cm³.", "Measured: formation enthalpy -991 kJ/mol.", "Measured: formation enthalpy -233.9 kcal/mol.", "Measured: volume 27.35 Å³/atom (diffraction)."], "structure": {"cell": {"a": 6.282, "b": 7.313, "c": 6.172, "beta": 108.92}, "sites": [["Hf", "2e", 0, 0.1646, 0.25], ["Cl", "4g", 0.2292, 0.1094, 0.9966], ["Cl", "4g", 0.2557, 0.3661, 0.4829]], "relaxed_in": "r²SCAN+rVV10", "before_relaxation": {"source": "a measured one from the Crystallography Open Database", "space_group": "P2/c", "cell": {"a": 6.327, "b": 7.377, "c": 6.2, "beta": 109.05}, "sites": [["Hf", "2e", 0, 0.1626, 0.25], ["Cl", "4g", 0.2258, 0.1063, 0.9971], ["Cl", "4g", 0.2557, 0.3625, 0.4767]]}}, "notes_on_the_results": {"notes": ["Through its 6 Cl, Hf shares edges with 2 Hf.", "The strongest bonds, judged by their lengths, form chains, and the shortest contact between those is Cl–Cl at 3.59 Å.", "Another structure of this formula, one built by analogy with a form of HfI₄, in space group C2/c, is level with the crystal, and has nearly the same volume.", "No moments survive from a start with parallel spins.", "The band gap is indirect, from Γ to a point near k = (0.37, 0, −0.48). The least direct gap lies at a point near k = (0.38, 0, −0.46). Here k is in the reciprocal axes of the conventional cell."]}, "run_times": {"relaxation_and_ground_state": ["r²SCAN+rVV10 single point, 2 runs (10 atoms): 10 s (24 k-points) and 22 s (36 k-points, spin-polarised) on 4 vCPUs (AMD EPYC).", "r²SCAN+rVV10 relaxation, 2 runs (10 atoms): 9 s (144 k-points, 2 steps) and 11 s (36 k-points, 8 steps) on 16 vCPUs (AMD EPYC).", "r²SCAN+rVV10 single point with band energies (10 atoms, 40 k-points, bands at 86 k-points): 9 s on 16 vCPUs (AMD EPYC).", "r²SCAN+rVV10 single point with band energies, 2 runs (10 atoms, 40 k-points): 17 s (bands at 39 k-points) and 18 s (bands at 26 k-points) on 4 vCPUs (AMD EPYC).", "r²SCAN+rVV10+SOC single point with band energies (10 atoms, 24 k-points, bands at 16 k-points): 14 s on 16 vCPUs (AMD EPYC).", "Together these used 16 vCPU-minutes."]}}